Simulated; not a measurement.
{"formula": "Fe2Ni5Pt4", "space_group": "C2/m", "property": "Bader charges", "method": {"name": "r²SCAN, with Bader's analysis of the density", "program": "our DFT code", "known_error": "In our tests on over 100 crystals, our DFT code's and VASP's mean charges of an element differed by 0.01 e in the median, and by about 0.3 e at most, in perchlorates, where our DFT code's match a calculation with all the electrons."}, "notes": ["Sites are numbered by element in the order of the structure's list, and are given only where an element's atoms differ by 0.05 e or more.", "A Bader charge is not an oxidation state: in a salt it's usually smaller, and in an alloy it also counts how the atoms share the space.", "Our own script averages the atoms' charges, and gives any maximum of the density on a bond between two like atoms of a non-metal or metalloid to those atoms.", "Electrons between the atoms, as in an electride, count as an atom's unless the density has a maximum there.", "The values leave out spin–orbit coupling.", "The remaining notes are on the crystal's structure and ground state.", "r²SCAN puts the magnetic metals Cr, Fe and Co too low in energy beside many of their compounds, so one that has been made can seem unstable, most of all where that element is among its competing phases.", "r²SCAN can give a metal moments that are too large, or that the real one lacks, and can choose the wrong order."], "structure": {"cell": {"a": 13.42, "b": 3.725, "c": 5.767, "beta": 103.47}, "sites": [["Fe", "4i", 0.0984, 0, 0.4491], ["Ni", "2a", 0, 0, 0], ["Ni", "4i", 0.2719, 0, 0.3756], ["Ni", "4i", 0.3631, 0, 0.8102], ["Pt", "4i", 0.183, 0, 0.9036], ["Pt", "4i", 0.4584, 0, 0.2677]], "relaxed_in": "r²SCAN", "starting_structure": "a calculated one from the Alexandria database"}, "values": {"mean_charges_e": {"Fe": 0.73, "Ni": 0.15, "Pt": -0.56}, "charges_of_unlike_sites_e": {"Ni1": 0.27, "Ni2": 0.07, "Ni3": 0.17, "Pt1": -0.46, "Pt2": -0.65}, "mean_basin_volumes_Å3": {"Fe": 10.1, "Ni": 10.7, "Pt": 16.6}}, "ground_state": {"method": "r²SCAN", "program": "our DFT code", "energy_above_hull_meV_per_atom": 63, "magnetic_order": "ferromagnetic"}, "run_times": {"this_property": ["Our DFT code, r²SCAN single point with Bader charges (11 atoms, 720 k-points, spin-polarised): 1.9 min on 16 vCPUs (Intel Xeon)."]}}